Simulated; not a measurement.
{"formula": "Ba2Zn2GeSi", "space_group": "P4mm", "property": "Bader charges", "method": {"name": "r²SCAN, with Bader's analysis of the density", "program": "our DFT code", "known_error": "In our tests on over 100 crystals, our DFT code's and VASP's mean charges of an element differed by 0.01 e in the median, and by about 0.3 e at most, in perchlorates, where our DFT code's match a calculation with all the electrons."}, "notes": ["A Bader charge is not an oxidation state: in a salt it's usually smaller, and in an alloy it also counts how the atoms share the space.", "Our own script averages the atoms' charges, and gives any maximum of the density on a bond between two like atoms of a non-metal or metalloid to those atoms.", "Electrons between the atoms, as in an electride, count as an atom's unless the density has a maximum there."], "caution": "The crystal's structure or ground state is in some doubt; see the notes after the results.", "values": {"mean_charges_e": {"Ba": 1.14, "Zn": 0.05, "Ge": -1.21, "Si": -1.18}, "mean_basin_volumes_Å3": {"Ba": 30.1, "Zn": 16.7, "Ge": 31.7, "Si": 31.2}}, "structure": {"cell": {"a": 4.509, "c": 7.698}, "sites": [["Ba", "1a", 0, 0, 0], ["Ba", "1b", 0.5, 0.5, 0.3683], ["Zn", "2c", 0.5, 0, 0.6863], ["Ge", "1a", 0, 0, 0.4947], ["Si", "1b", 0.5, 0.5, 0.8653]], "relaxed_in": "r²SCAN", "starting_structure": "a calculated one from the Open Quantum Materials Database"}, "ground_state": {"method": "r²SCAN", "program": "our DFT code", "energy_above_hull_meV_per_atom": 55, "magnetic_order": "none"}, "notes_on_the_results": {"notes": ["The remaining notes are on the crystal's structure and ground state.", "Another structure of this formula, one from OQMD in space group P-6m2, lies 54 meV per atom below the crystal."]}, "run_times": {"this_property": ["Our DFT code, r²SCAN single point with Bader charges (6 atoms, 576 k-points): 15 s on 4 vCPUs (AMD EPYC)."]}}